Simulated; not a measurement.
{"layers_of": "PhEt", "formula": "C8H10", "series": "Only the coverage changes.", "abbreviations": {"PhEt": "ethylbenzene, C8H10"}, "face": "Ru(0001)", "about": "Part of a network of reactions for the thermal atomic layer deposition of Ru on itself. The slab was cut from the crystal at rev-vdW-DF2's lattice (a = 2.711, c = 4.276 Å), and is 6.4 Å thick, with its lowest 50% of atoms held. In rev-vdW-DF2's tests of this slab with Cl, CO and an adatom, a finer k-mesh than the energies' moved an energy of adsorption by up to 0.01 eV (0.5%), a wider cell (where the site was the same) by 0.01 eV (0.6%), and more held layers by 0.07 eV (3.3%), where the percentages are of those energies' mean size.", "method": "Plane-wave PAW DFT in our DFT code. rev-vdW-DF2 made the structures and vibrations, from starts that learned potentials proposed, and r²SCAN+rVV10, optB88-vdW and RPBE are single points on those structures. optB88-vdW is close kin to rev-vdW-DF2, so their agreement shows little. RPBE has no dispersion, so it binds large fragments too weakly, to the slab and to each other. A star marks what is adsorbed. Energies are electronic, with no zero-point energy unless they say so. PET-MAD ran with D3 dispersion. The slab is Ru100, with its lowest 50 atoms held, in a cell of 1.59 nm² by 25 Å, with a dipole correction. Its k-mesh is 2×2 shifted for structures and 3×3 shifted for energies, which are extrapolated from a Gaussian smearing of 0.2 eV. Each energy had a search for lower electronic states. rev-vdW-DF2's also tested for a magnet, and the other methods have spin only where it found one. Each layer is the lowest that was found with every copy whole and touching the slab, and with no atom of the slab over about 1.8 Å from its site. It has to repeat with the cell, so an order that doesn't fit is missed. Copies may not come within bonding distance, of about 1.25 single bonds, except by metal, Si or B atoms, or as bare P. Nothing here tests a layer against breaking up, or against a compound of the film. The cell holds only a few copies, and some counts can't pack evenly in it. So where the binding jumps, and by how much, depends on the cell as well as on the ligand. ", "known_errors": ["Against 9 binding energies of H, O and small molecules on Ru, Rh and Ir, derived from measurements, the mean absolute error was 0.33 eV (29% of the mean size) in rev-vdW-DF2, 0.49 (43%) in r²SCAN+rVV10, 0.33 (29%) in optB88-vdW and 0.29 (25%) in RPBE. In rev-vdW-DF2, all of them were too strong. RPBE's error is mostly that of NH₃ and two alkanes, which it binds too weakly or not at all. In rev-vdW-DF2, 7 differences between them of over 0.2 eV (0.61 on average) were 25% off, and 100% had the right sign. So rev-vdW-DF2 missed our pass mark (0.2 eV and 25%, with differences under 50% off and 85% right in sign). Trends between faces are barely tested. No measured case had a halogen, a precursor or a large ligand, or was on Mo or a compound.", "Against the 7 densest layers seen in vacuum on Ru and Rh, the mean absolute error was 0.10 of a layer (17% of the mean size) in rev-vdW-DF2, 0.14 (23%) in r²SCAN+rVV10, 0.10 (17%) in optB88-vdW and 0.08 (14%) in RPBE. Ours end where one more molecule binds by under 30 kT, partly at assumed temperatures, and Cl's and Br's were 56% and 31% too dense in rev-vdW-DF2, though slow sticking may limit the measured ones. Against 2 measured falls of binding with coverage on Ru, the mean absolute error was 0.18 eV (41% of the mean size) in rev-vdW-DF2, 0.15 (34%) in r²SCAN+rVV10, 0.18 (40%) in optB88-vdW and 0.07 (16%) in RPBE. So rev-vdW-DF2 met our pass mark (20% in the layers, and 0.2 eV and 50% in the falls). No measured case was of a large ligand, or on Mo or a compound.", "For 42 random fragments and faces, a search twice as long from another seed differed by 0.010 eV a copy on average over 216 counts (4% of their mean change with coverage), and 0.24 at worst, where no atom of the slab had moved by over 0.8 Å. Where one had, it was 0.037 eV a copy on average over 69 counts (11% of their mean change with coverage), and 0.23 at worst.", "In 54 random cases with no spin in the narrower cells, VASP's r²SCAN+rVV10 gave the changes in a copy's mean energy with coverage within 0.011 eV of this program's on average (2.4% of their mean size), and 0.05 eV at worst."], "search": "At each count the learned potential PET-MAD began 64 to 96 relaxations, of ordered and random arrangements and of changes to the lowest. Another learned potential also ranked the lowest, with short anneals. DFT relaxed up to 5 of each count, and a lower one may exist.", "reaction": "PhEt(g) → PhEt*", "how_to_read": "A further copy's energy is the mean for those added since the row before. Structures have z from the clean slab's highest atom, and leave out H. Distances between copies leave out H.", "clean_face_in_rev-vdW-DF2": {"sides_Å": [[13.55, 0.0], [-6.78, 11.74]], "repeats_of_its_smallest_cell": 25, "work_function_eV": 5.29, "highest_atoms_Å": "Ru 0.00 1.57 -2.07; Ru -1.36 3.91 -2.07; Ru -2.71 6.26 -2.07; Ru -4.07 8.61 -2.07; Ru -5.42 10.96 -2.07; Ru 2.71 1.57 -2.07; Ru 1.35 3.91 -2.07; Ru 0.00 6.26 -2.07; Ru -1.36 8.61 -2.07; Ru -2.71 10.96 -2.07; Ru 5.42 1.57 -2.07; Ru 4.06 3.91 -2.07; Ru 2.71 6.26 -2.07; Ru 1.35 8.61 -2.07; Ru 0.00 10.96 -2.07; Ru 8.13 1.57 -2.07; Ru 6.78 3.91 -2.07; Ru 5.42 6.26 -2.07; Ru 4.06 8.61 -2.07; Ru 2.71 10.96 -2.07; Ru 10.84 1.57 -2.07; Ru 9.49 3.91 -2.07; Ru 8.13 6.26 -2.07; Ru 6.77 8.61 -2.07; Ru 5.42 10.96 -2.07; Ru 1.35 0.78 0.00; Ru 0.00 3.13 0.00; Ru -1.36 5.48 0.00; Ru -2.71 7.83 0.00; Ru -4.07 10.17 0.00; Ru 4.06 0.78 0.00; Ru 2.71 3.13 0.00; Ru 1.35 5.48 0.00; Ru 0.00 7.83 0.00; Ru -1.36 10.17 0.00; Ru 6.78 0.78 0.00; Ru 5.42 3.13 0.00; Ru 4.06 5.48 0.00; Ru 2.71 7.83 0.00; Ru 1.35 10.17 0.00; Ru 9.49 0.78 0.00; Ru 8.13 3.13 0.00; Ru 6.78 5.48 0.00; Ru 5.42 7.83 0.00; Ru 4.06 10.17 0.00; Ru 12.20 0.78 0.00; Ru 10.84 3.13 0.00; Ru 9.49 5.48 0.00; Ru 8.13 7.83 0.00; Ru 6.78 10.17 0.00"}, "layers": [{"copies": 1, "per_nm²": 0.6, "each_further_copy_eV": {"rev-vdW-DF2": -2.64, "r²SCAN+rVV10": -3.06, "optB88-vdW": -2.41, "RPBE": -0.54, "range": "2.52 eV, 117% of their mean size (0.65 eV without RPBE)", "signs": "agree"}, "in_rev-vdW-DF2": {"copies_by_their_bonds": {"C to 1 Ru (×5)": 1}, "bonds_to_the_slab_Å": {"C–Ru": "2.14 to 2.51"}, "mean_bader_charge_e": -0.33, "work_function_eV": 4.48, "largest_move_of_a_slab_atom_Å": 0.07, "structure_Å": "C 5.78 0.22 4.45; C 5.63 0.13 2.93; C 6.78 0.79 2.20; C 6.82 2.23 2.09; C 8.07 2.97 2.17; C 9.30 2.24 2.14; C 9.31 0.80 2.17; C 8.05 0.10 2.09"}}, {"copies": 2, "per_nm²": 1.3, "each_further_copy_eV": {"rev-vdW-DF2": -2.37, "r²SCAN+rVV10": -2.75, "optB88-vdW": -2.17, "RPBE": -0.21, "range": "2.54 eV, 135% of their mean size (0.58 eV without RPBE)", "signs": "agree"}, "mean_of_all_copies_eV": {"rev-vdW-DF2": -2.5, "r²SCAN+rVV10": -2.9, "optB88-vdW": -2.29, "RPBE": -0.38}, "in_rev-vdW-DF2": {"copies_by_their_bonds": {"C to 1 Ru (×5)": 2}, "bonds_to_the_slab_Å": {"C–Ru": "2.14 to 2.51"}, "to_the_nearest_other_copy_Å": "4.35", "mean_bader_charge_e": -0.42, "work_function_eV": 3.92, "largest_move_of_a_slab_atom_Å": 0.09, "structure_Å": "C 6.74 1.92 4.47; C 6.76 2.11 2.95; C 6.76 0.80 2.21; C 7.99 0.04 2.09; C 8.01 -1.41 2.17; C 6.75 -2.11 2.14; C 5.50 -1.40 2.17; C 5.53 0.05 2.09; C 4.42 7.34 4.47; C 4.28 7.19 2.95; C 5.42 7.85 2.21; C 6.69 7.17 2.10; C 7.95 7.88 2.17; C 7.93 9.32 2.14; C 6.69 10.04 2.17; C 5.45 9.29 2.08"}}, {"copies": 3, "per_nm²": 1.9, "each_further_copy_eV": {"rev-vdW-DF2": -2.1, "r²SCAN+rVV10": -2.46, "optB88-vdW": -1.94, "RPBE": 0.27, "range": "2.73 eV, 161% of their mean size (0.52 eV without RPBE)", "signs": "differ, but only by RPBE's"}, "mean_of_all_copies_eV": {"rev-vdW-DF2": -2.37, "r²SCAN+rVV10": -2.75, "optB88-vdW": -2.17, "RPBE": -0.16}, "in_rev-vdW-DF2": {"copies_by_their_bonds": {"C to 1 Ru (×5)": 2, "C to 1 Ru (×6)": 1}, "bonds_to_the_slab_Å": {"C–Ru": "2.14 to 2.54"}, "to_the_nearest_other_copy_Å": "3.68 to 4.30", "mean_bader_charge_e": -0.5, "work_function_eV": 3.49, "largest_move_of_a_slab_atom_Å": 0.14, "structure_Å": "C -5.03 9.57 4.49; C -5.21 9.48 2.97; C -4.08 10.15 2.22; C -4.07 11.60 2.09; C -2.83 12.36 2.17; C -1.58 11.64 2.14; C -1.55 10.20 2.17; C -2.80 9.48 2.09; C 13.13 2.76 3.33; C 11.77 2.14 3.07; C 10.78 2.96 2.26; C 9.46 2.38 2.05; C 8.25 3.18 2.15; C 8.38 4.61 2.14; C 9.67 5.24 2.18; C 10.86 4.40 2.15; C 2.84 9.00 4.49; C 2.81 9.20 2.97; C 2.76 7.88 2.22; C 3.96 7.09 2.09; C 3.94 5.64 2.16; C 2.66 4.97 2.15; C 1.44 5.72 2.17; C 1.51 7.17 2.09"}}, {"copies": 4, "per_nm²": 2.5, "each_further_copy_eV": {"rev-vdW-DF2": -1.28, "r²SCAN+rVV10": -1.54, "optB88-vdW": -1.21, "RPBE": 1.49, "range": "3.03 eV, 220% of their mean size (0.33 eV without RPBE)", "signs": "differ, but only by RPBE's"}, "mean_of_all_copies_eV": {"rev-vdW-DF2": -2.1, "r²SCAN+rVV10": -2.45, "optB88-vdW": -1.93, "RPBE": 0.25}, "in_rev-vdW-DF2": {"copies_by_their_bonds": {"C to 1 Ru (×6)": 4}, "bonds_to_the_slab_Å": {"C–Ru": "2.15 to 2.53"}, "to_the_nearest_other_copy_Å": "3.21 to 3.28", "mean_bader_charge_e": -0.55, "work_function_eV": 3.46, "largest_move_of_a_slab_atom_Å": 0.14, "structure_Å": "C 3.36 4.50 4.52; C 3.08 4.48 3.01; C 4.11 5.25 2.23; C 4.06 6.68 2.13; C 5.26 7.50 2.15; C 6.54 6.82 2.15; C 6.63 5.39 2.18; C 5.41 4.63 2.04; C -2.72 4.54 4.42; C -2.86 4.43 2.90; C -2.13 5.55 2.18; C -2.78 6.86 2.16; C -2.00 8.06 2.20; C -0.54 7.97 2.20; C 0.11 6.71 2.13; C -0.69 5.49 2.14; C 6.96 0.84 4.63; C 6.59 1.23 3.19; C 7.53 0.62 2.16; C 8.88 1.22 2.12; C 10.08 0.43 2.13; C 10.08 -1.03 2.12; C 8.73 -1.64 2.14; C 7.54 -0.84 2.11; C 0.41 1.72 4.53; C 0.39 1.96 3.02; C 0.91 0.77 2.25; C 2.33 0.56 2.17; C 2.90 -0.79 2.18; C 2.02 -1.91 2.20; C 0.57 -1.72 2.21; C 0.04 -0.39 2.17"}}, {"copies": 5, "per_nm²": 3.1, "each_further_copy_eV": {"rev-vdW-DF2": 3.62, "r²SCAN+rVV10": 3.69, "optB88-vdW": 3.02, "RPBE": 4.56, "range": "1.54 eV, 41% of their mean size (0.67 eV without RPBE)", "signs": "agree"}, "mean_of_all_copies_eV": {"r²SCAN+rVV10": -1.22, "optB88-vdW": -0.94, "RPBE": 1.11}, "in_rev-vdW-DF2": {"copies_by_their_bonds": {"C to 1 Ru (×2); C to 2 Ru; H to 1 Ru": 4, "C to 1 Ru (×3); C to 2 Ru": 1}, "bonds_to_the_slab_Å": {"C–Ru": "2.18 to 2.48", "H–Ru": "1.86 to 1.89"}, "to_the_nearest_other_copy_Å": "3.06 to 3.11", "mean_bader_charge_e": -0.3, "work_function_eV": 3.32, "largest_move_of_a_slab_atom_Å": 0.17, "structure_Å": "C 2.61 4.42 5.36; C 3.32 4.45 3.99; C 3.44 3.10 3.35; C 4.48 2.22 3.71; C 4.53 0.93 3.19; C 3.54 0.45 2.30; C 2.49 1.35 1.87; C 2.47 2.69 2.41; C 6.40 7.04 4.76; C 7.63 6.70 3.90; C 7.63 5.32 3.32; C 8.66 4.41 3.64; C 8.67 3.12 3.11; C 7.62 2.66 2.28; C 6.59 3.59 1.88; C 6.63 4.93 2.41; C 10.62 9.17 5.20; C 11.62 9.06 4.05; C 11.67 7.69 3.41; C 12.66 6.77 3.79; C 12.70 5.49 3.24; C 11.71 5.06 2.32; C 10.69 5.99 1.89; C 10.72 7.33 2.45; C 1.38 11.52 5.10; C 2.45 11.27 4.03; C 2.28 9.99 3.26; C 3.21 8.98 3.30; C 3.06 7.77 2.56; C 1.76 7.44 2.04; C 0.81 8.53 1.91; C 1.12 9.84 2.42; C 5.26 13.86 5.13; C 6.31 13.73 4.02; C 6.34 12.38 3.36; C 7.35 11.45 3.68; C 7.35 10.18 3.12; C 6.30 9.75 2.27; C 5.29 10.71 1.87; C 5.35 12.04 2.43"}}], "denser_layers": "With 6 copies PET-MAD's relaxations left no such layer: two copies came within bonding distance (56 starts); a copy rose out of contact with the slab (6 starts); a copy broke up (2 starts). DFT didn't try that count. Beyond 4 in the cell further copies are unbound against PhEt(g) in every method, so those rows are forced packings. A real layer may saturate well before that.", "whether_the_methods_agree_on_further_copies": {"margin_eV": 0.05, "on_each_member's_sign": {"agree": 3, "disagree": 2}, "on_each_pair's_order": {"agree": 10, "disagree": 0}}, "run_times": ["a search for a fragment's layers with the learned potential PET-MAD (208 atoms): 3,954 s on 16 vCPUs (AMD EPYC).", "anneals by molecular dynamics, and relaxations with a learned potential, and not DFT, 5 runs (118 to 190 atoms): 92 to 143 s each on one shared H100.", "relaxations with a learned potential, and not DFT, 5 runs (118 to 190 atoms): 1 to 4 s each on one shared H100.", "rev-vdW-DF2 relaxation of a slab in our DFT code, 23 runs (100 to 190 atoms): 79 to 1,240 s each on 16 vCPUs (AMD EPYC, Intel Xeon).", "rev-vdW-DF2 single point on a slab in our DFT code, with a search for lower electronic states, 7 runs (100 to 190 atoms): 47 to 1,041 s each on 16 vCPUs (AMD EPYC).", "r²SCAN+rVV10 single point on a slab in our DFT code, with a search for lower electronic states, 6 runs (100 to 190 atoms): 266 to 437 s each on 16 vCPUs (AMD EPYC).", "optB88-vdW single point on a slab in our DFT code, with a search for lower electronic states, 6 runs (100 to 190 atoms): 78 to 161 s each on 16 vCPUs (AMD EPYC).", "RPBE single point on a slab in our DFT code, with a search for lower electronic states, 6 runs (100 to 190 atoms): 54 to 109 s each on 16 vCPUs (AMD EPYC)."]}